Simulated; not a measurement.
{"material": "amorphous SiO₂/largely crystalline HfO₂ with an oxide layer of 75% C and 25% Lu", "family": "dipole layers between amorphous silica and largely crystalline hafnia", "design": {"dopant": "Lu", "codopant": "C", "share": 75}, "added_cations_1e14_per_cm2": {"C": 5.44, "Lu": 1.81}, "method": "Learned potentials made this structure. NEP89 quenched the two films, and PET-MAD relaxed them, and then, with every mass set to 25 u, melted the middle of the stack at 5000 K, held it at 3200 K for 4.5 ps, cooled it to 1400 K in 9 ps and then to 100 K, and relaxed it. r²SCAN at 500 eV (PAW, Γ point, dipole correction) then relaxed it for up to 12 steps, towards 0.12 eV/Å. Atoms tagged 0 stayed where the potentials put them, and those tagged 2 moved as one body. The undoped stacks' and crystalline oxides' values were calculated beforehand in the DFT code, with the same PAW files. A threshold shift is the vacuum step of a blank, which is the same stack with a layer of HfO₂, less this stack's. In trials with C alone, no chain of bonds joined the silica to the hafnia in 12 of 16 cells. The shift of such a cell is that of two separate faces with the oxide between them, and not of a bonded gate stack. About half of the carbon was free CO₂.", "check_against_measurements": "This method missed its check: for six elements, differences between mean shifts were 0.32 V off, where 0.25 was allowed and predicting no change gives 0.44. That supports a large change's direction, and not its size. The other quantities are unchecked. No measured shift was compared for C. No measured shift was compared for Lu.", "limits": "There is no silicon channel, gate metal or fixed charge, and the layer was put at the interface by hand. The potentials have no explicit long-range electrostatics. PET-MAD's energies favour large dipoles more than r²SCAN's do, so it probably exaggerates differences between layers. The slab's free faces can set its gap. The melt's height is fixed by an assumed volume for each oxide, which the added thickness mostly repeats.", "note": "This is one small glass. Its step scatters from glass to glass by 0.6 to 1.2 V, depending on the layer, so only the mean of many is a prediction. A state's shares are as the DFT code divides it among the atoms, and another division would give other shares.", "zero_of_the_shifts": "The blank only adds HfO₂ to HfO₂, which should shift nothing, yet its vacuum step lies 0.26 ± 0.05 V from that of the stack with no layer, for an unknown cause. So the zero of these shifts is unsure by about that much, and those from the blank were mostly more negative than the measured ones.", "threshold_shift_of_all_cells_V": {"mean": -0.466, "standard_error": 0.112, "cells": 119, "mean_from_the_stack_with_no_layer": -0.196}, "r2SCAN": {"vacuum_step_hafnia_less_silica_eV": 0.146, "slab_gap_eV": 3.832, "highest_filled_state_shares": {"O": 0.96, "Si": 0.01, "Hf": 0.01, "Lu": 0.0, "C": 0.03}, "lowest_empty_state_shares": {"O": 0.67, "Si": 0.23, "Hf": 0.0, "Lu": 0.09, "C": 0.01}, "threshold_shift_V": -1.691, "largest_force_left_eV_per_angstrom": 0.294, "dopants": {"C": {"effective_coordination_number": 2.26, "oxygen_bond_angstrom": 1.199, "share_of_its_oxygens_on_Si": 0.07, "share_of_its_oxygens_on_Hf": 0.43}, "Lu": {"effective_coordination_number": 4.52, "oxygen_bond_angstrom": 2.135, "share_of_its_oxygens_on_Si": 0.75, "share_of_its_oxygens_on_Hf": 0.0}}, "Si_O_Si_bridges": 45, "oxygens_on_one_Si": 6, "O_O_bonds": 0}, "structure_from_the_learned_potentials": {"cell_angstrom": [10.5, 10.5, 30.0], "elements": "O Si Si Si O O O Si O O O O O O O Si O O Si Si O O Si O O Si O O Si O Si O Si O Si O O O Si O O O O O Si Si O O O Si O O O O Si O O Si O O O O O Si O Si O Si Si Si O O O O O Hf O Hf O O Hf Hf Hf Hf Hf O O O Hf O O O O Hf O Hf O O O O O O O O O O O O O Hf O Hf Hf O Hf Hf O O O O Hf Hf O O O Hf O O Hf O Hf Hf Hf O O O Hf O O O O Hf O O O Lu O O O O O C O Lu O C O O O O C C O O C C O", "tags": "11101010011010101100010010001110100001111110111101101010100001010011101011112111111121212122222122121222122212212221111121112221112222112212212111111111111111111111111", "positions_angstrom": [[2.323, 8.67, 11.518], [6.249, 8.569, 10.313], [2.759, 9.085, 13.009], [6.634, 8.382, 7.43], [5.964, 1.324, 12.452], [3.826, 2.789, 8.745], [7.374, 8.22, 11.403], [9.465, 2.589, 8.198], [0.504, 2.255, 7.734], [0.05, 3.195, 11.511], [7.808, 6.238, 13.154], [0.215, 10.23, 7.692], [5.455, 7.242, 9.938], [9.564, 5.928, 6.011], [5.36, 9.707, 10.962], [0.152, 10.073, 6.056], [9.255, 5.008, 10.142], [5.295, 3.231, 10.898], [8.408, 1.641, 5.761], [4.251, 2.934, 7.206], [5.741, 6.997, 7.432], [3.922, 10.224, 13.083], [5.97, 5.375, 7.353], [7.142, 5.053, 6.29], [6.294, 5.449, 11.388], [5.689, 0.572, 6.024], [8.088, 7.968, 6.887], [10.138, 7.206, 8.321], [9.151, 3.52, 10.8], [2.814, 5.704, 12.401], [5.529, 5.627, 10.002], [8.391, 1.663, 7.396], [3.856, 2.701, 10.334], [6.766, 9.087, 8.873], [2.854, 0.858, 6.069], [1.548, 0.157, 5.397], [4.211, 0.313, 5.354], [1.207, 1.058, 9.943], [10.231, 6.277, 9.768], [6.218, 3.865, 13.386], [3.923, 5.379, 9.946], [9.695, 7.266, 10.988], [2.575, 3.549, 10.889], [4.683, 4.481, 6.906], [8.491, 7.451, 12.268], [3.474, 6.289, 13.79], [5.107, 6.122, 13.73], [9.09, 2.338, 9.703], [3.076, 2.492, 6.144], [6.343, 2.863, 12.101], [1.277, 5.846, 10.117], [6.43, 4.784, 8.789], [9.348, 8.441, 13.144], [9.149, 4.119, 7.802], [6.368, 5.45, 12.992], [2.651, 0.53, 7.679], [3.286, 7.866, 13.91], [9.586, 7.378, 6.788], [9.504, 0.503, 5.363], [8.792, 3.213, 5.363], [6.974, 1.133, 5.173], [3.779, 1.202, 10.891], [6.045, 9.573, 6.518], [4.751, 0.366, 11.871], [5.433, 1.809, 7.06], [8.686, 4.574, 6.308], [10.111, 0.567, 11.876], [0.751, 1.698, 11.439], [2.59, 5.189, 10.871], [1.196, 0.878, 8.313], [7.872, 3.169, 11.691], [10.424, 8.464, 5.89], [8.423, 2.676, 21.145], [10.182, 5.44, 19.084], [1.52, 2.697, 21.174], [8.503, 6.628, 19.486], [10.231, 1.297, 23.012], [3.255, 4.14, 20.698], [3.265, 7.957, 19.17], [10.253, 7.964, 19.112], [4.971, 1.427, 19.573], [10.248, 4.062, 20.657], [10.283, 9.113, 20.724], [6.754, 9.35, 20.627], [6.731, 5.076, 24.401], [1.485, 5.204, 20.781], [4.982, 9.028, 24.765], [4.99, 2.693, 21.167], [4.982, 7.66, 23.295], [4.991, 10.441, 20.982], [3.226, 3.825, 22.815], [6.73, 6.543, 23.006], [10.234, 3.825, 22.818], [10.23, 5.074, 24.403], [3.228, 1.296, 23.009], [8.323, 1.539, 19.395], [4.978, 3.778, 24.765], [1.483, 9.024, 24.767], [4.988, 7.946, 21.136], [10.23, 6.544, 23.01], [3.246, 2.761, 19.222], [1.482, 3.778, 24.777], [1.48, 0.967, 24.827], [8.48, 0.971, 24.826], [3.355, 5.486, 19.155], [8.477, 6.222, 24.824], [6.738, 3.823, 22.817], [4.982, 0.969, 24.819], [5.025, 5.243, 20.995], [4.981, 2.41, 23.294], [6.738, 9.073, 22.812], [1.635, 1.522, 19.461], [1.48, 7.659, 23.292], [1.479, 6.221, 24.824], [8.481, 7.661, 23.292], [1.552, 6.579, 19.208], [6.696, 2.774, 19.183], [10.238, 2.518, 19.313], [6.641, 0.29, 19.13], [1.506, 7.884, 21.104], [10.23, 10.321, 24.398], [3.222, 9.303, 20.631], [3.306, 0.271, 19.168], [9.881, 8.723, 16.034], [3.232, 6.545, 23.01], [6.733, 10.324, 24.397], [10.233, 9.074, 22.811], [8.688, 10.409, 20.549], [6.748, 4.123, 20.699], [8.506, 7.897, 21.145], [1.48, 2.412, 23.301], [8.482, 2.414, 23.299], [3.23, 10.321, 24.396], [8.486, 3.779, 24.776], [0.778, 0.66, 17.772], [2.935, 5.68, 15.227], [3.229, 5.073, 24.401], [6.734, 1.295, 23.007], [5.159, 6.588, 17.11], [4.982, 6.221, 24.827], [8.484, 9.028, 24.768], [5.007, 6.687, 19.525], [3.23, 9.073, 22.81], [10.46, 1.537, 15.926], [1.328, 9.541, 13.663], [0.261, 0.75, 13.999], [8.34, 0.408, 14.292], [9.068, 0.924, 17.538], [6.763, 7.982, 19.202], [4.84, 1.878, 17.236], [1.644, 1.685, 12.768], [9.31, 7.839, 16.495], [1.324, 10.434, 20.671], [0.296, 9.068, 11.712], [8.508, 5.209, 20.959], [10.265, 1.047, 17.078], [6.764, 5.515, 19.141], [1.804, 6.338, 17.095], [6.877, 9.14, 14.602], [5.266, 0.895, 15.19], [5.051, 1.379, 16.206], [1.713, 6.11, 15.836], [6.347, 4.857, 16.13], [8.669, 6.992, 16.981], [5.757, 5.713, 16.62], [7.616, 10.004, 14.428], [0.735, 6.213, 15.127]]}, "structure_after_r2SCAN": {"cell_angstrom": [10.5, 10.5, 30.0], "elements": "O Si Si Si O O O Si O O O O O O O Si O O Si Si O O Si O O Si O O Si O Si O Si O Si O O O Si O O O O O Si Si O O O Si O O O O Si O O Si O O O O O Si O Si O Si Si Si O O O O O Hf O Hf O O Hf Hf Hf Hf Hf O O O Hf O O O O Hf O Hf O O O O O O O O O O O O O Hf O Hf Hf O Hf Hf O O O O Hf Hf O O O Hf O O Hf O Hf Hf Hf O O O Hf O O O O Hf O O O Lu O O O O O C O Lu O C O O O O C C O O C C O", "tags": "11101010011010101100010010001110100001111110111101101010100001010011101011112111111121212122222122121222122212212221111121112221112222112212212111111111111111111111111", "positions_angstrom": [[2.426, 8.758, 11.604], [6.339, 8.567, 10.343], [2.908, 9.148, 13.087], [6.634, 8.382, 7.43], [6.086, 1.369, 12.422], [3.826, 2.789, 8.745], [7.529, 8.206, 11.361], [9.465, 2.589, 8.198], [0.504, 2.255, 7.734], [0.156, 3.247, 11.484], [8.022, 6.194, 13.078], [0.215, 10.23, 7.692], [5.529, 7.246, 9.991], [9.564, 5.928, 6.011], [5.481, 9.687, 11.053], [0.152, 10.073, 6.056], [9.35, 5.05, 10.143], [5.387, 3.264, 10.872], [8.408, 1.641, 5.761], [4.251, 2.934, 7.206], [5.741, 6.997, 7.432], [4.063, 10.299, 13.144], [5.97, 5.375, 7.353], [7.142, 5.053, 6.29], [6.479, 5.429, 11.325], [5.689, 0.572, 6.024], [8.088, 7.968, 6.887], [10.138, 7.206, 8.321], [9.242, 3.56, 10.802], [2.985, 5.748, 12.41], [5.605, 5.633, 10.014], [8.391, 1.663, 7.396], [3.944, 2.712, 10.337], [6.766, 9.087, 8.873], [2.854, 0.858, 6.069], [1.548, 0.157, 5.397], [4.211, 0.313, 5.354], [1.225, 1.058, 9.945], [10.332, 6.317, 9.782], [6.292, 3.92, 13.36], [4.003, 5.406, 9.936], [9.861, 7.318, 11.008], [2.685, 3.586, 10.898], [4.683, 4.481, 6.906], [8.644, 7.466, 12.253], [3.724, 6.346, 13.77], [5.351, 6.304, 13.582], [9.132, 2.366, 9.716], [3.076, 2.492, 6.144], [6.438, 2.907, 12.085], [1.379, 5.873, 10.126], [6.43, 4.784, 8.789], [9.452, 8.438, 13.193], [9.149, 4.119, 7.802], [6.552, 5.478, 12.93], [2.651, 0.53, 7.679], [3.421, 7.902, 13.949], [9.586, 7.378, 6.788], [9.504, 0.503, 5.363], [8.792, 3.213, 5.363], [6.974, 1.133, 5.173], [3.918, 1.197, 10.859], [6.045, 9.573, 6.518], [4.875, 0.398, 11.895], [5.433, 1.809, 7.06], [8.686, 4.574, 6.308], [10.257, 0.693, 12.047], [0.864, 1.758, 11.445], [2.697, 5.224, 10.891], [1.196, 0.878, 8.313], [7.982, 3.212, 11.717], [10.424, 8.464, 5.89], [9.668, 2.725, 21.321], [11.414, 5.483, 19.296], [2.778, 2.742, 21.339], [9.719, 6.662, 19.686], [11.48, 1.356, 23.195], [4.491, 4.186, 20.876], [4.494, 8.016, 19.353], [11.465, 8.013, 19.292], [6.221, 1.468, 19.762], [11.48, 4.104, 20.85], [11.507, 9.164, 20.909], [7.996, 9.4, 20.814], [7.98, 5.135, 24.583], [2.717, 5.254, 20.992], [6.232, 9.087, 24.948], [6.237, 2.75, 21.342], [6.232, 7.719, 23.477], [6.233, 10.5, 21.164], [4.476, 3.884, 22.997], [7.98, 6.602, 23.189], [11.484, 3.884, 23.0], [11.48, 5.133, 24.586], [4.478, 1.355, 23.192], [9.569, 1.591, 19.586], [6.227, 3.838, 24.948], [2.733, 9.083, 24.949], [6.221, 8.008, 21.315], [11.479, 6.603, 23.193], [4.502, 2.814, 19.385], [2.732, 3.837, 24.96], [2.729, 1.026, 25.01], [9.73, 1.03, 25.009], [4.564, 5.545, 19.332], [9.726, 6.281, 25.007], [7.987, 3.882, 23.0], [6.231, 1.028, 25.002], [6.25, 5.301, 21.179], [6.231, 2.469, 23.476], [7.988, 9.132, 22.994], [2.885, 1.584, 19.62], [2.73, 7.718, 23.475], [2.729, 6.28, 25.007], [9.731, 7.72, 23.475], [2.756, 6.637, 19.453], [7.942, 2.819, 19.357], [11.481, 2.569, 19.499], [7.892, 0.332, 19.313], [2.736, 7.937, 21.279], [11.48, 10.38, 24.58], [4.459, 9.36, 20.806], [4.555, 0.323, 19.341], [10.612, 8.797, 16.288], [4.482, 6.604, 23.193], [7.982, 10.384, 24.579], [11.482, 9.133, 22.993], [9.932, 10.464, 20.728], [7.971, 4.167, 20.88], [9.741, 7.952, 21.326], [2.729, 2.471, 23.484], [9.732, 2.473, 23.482], [4.479, 10.38, 24.579], [9.735, 3.838, 24.959], [2.075, 0.848, 17.837], [3.401, 5.644, 15.206], [4.479, 5.132, 24.584], [7.984, 1.354, 23.19], [6.271, 6.735, 17.27], [6.232, 6.28, 25.01], [9.734, 9.087, 24.95], [6.232, 6.735, 19.728], [4.479, 9.132, 22.992], [11.59, 1.701, 16.062], [1.506, 9.655, 13.767], [0.719, 1.004, 14.144], [9.027, 0.321, 14.774], [10.342, 0.968, 17.734], [7.983, 8.031, 19.396], [6.107, 1.913, 17.36], [1.913, 1.793, 12.653], [10.226, 7.827, 16.777], [2.544, 10.478, 20.788], [0.399, 9.188, 11.85], [9.729, 5.253, 21.144], [11.502, 1.177, 17.226], [7.973, 5.556, 19.319], [2.882, 6.371, 17.281], [7.704, 9.024, 15.414], [6.134, 1.066, 15.201], [6.116, 1.479, 16.28], [2.436, 6.182, 16.108], [7.13, 4.988, 16.01], [9.686, 6.925, 17.299], [6.706, 5.848, 16.651], [8.385, 9.885, 15.068], [1.322, 6.379, 15.65]]}, "run_times": ["melt and quench of 2 cells with the learned potential PET-MAD, 64 runs (167 atoms): 2,391 to 5,762 s each on 4 vCPUs (AMD EPYC, Intel Xeon).", "r²SCAN relaxation, 122 runs (167 atoms): 195 to 1,183 s each on 16 vCPUs (AMD EPYC, Intel Xeon).", "HSE06 single point, 4 runs (167 atoms): 502 to 599 s each on 16 vCPUs (AMD EPYC).", "r²SCAN relaxation (167 atoms): 534 s on 16 vCPUs (AMD EPYC)."]}